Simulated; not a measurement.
{"formula": "MoPt2", "space_group": "Cmcm", "property": "plasma frequency and Fermi velocity", "method": {"name": "r²SCAN", "program": "The DFT code and BoltzTraP2 26.3.1", "known_error": "In our tests on 28 metals, its plasma frequencies missed the measured ones by 13% in the median and were mostly too high, most of all in the magnets Fe and FeSn, at 1.7 and 2.6 times the measured."}, "notes": ["BoltzTraP2 interpolated the bands from 390 irreducible k-points. The sums over the Fermi surface are at 300 K, without spin–orbit coupling. The plasma frequency is Drude's, unscreened. All electrons are taken to have one mean free path λ, which isn't calculated. Correlations that make electrons heavier are left out."], "caution": "The crystal's structure or ground state is in some doubt; see the notes after the results.", "structure": {"cell": {"a": 2.754, "b": 14.625, "c": 4.505}, "sites": [["Mo", "4c", 0, 0.1144, 0.25], ["Pt", "4c", 0, 0.4486, 0.25], ["Pt", "4c", 0, 0.7795, 0.25]], "relaxed_in": "r²SCAN", "starting_structure": "a calculated one from the Alexandria database"}, "values": {"plasma_frequency_eV": 5.38, "rms_fermi_velocity_1e5_m_per_s": 4.91, "resistivity_times_mean_free_path_1e-16_ohm_m2": 9.24, "lowest_plasma_frequency_eV": 4.13, "highest_plasma_frequency_eV": 7.14, "resistivity_times_mean_free_path_along_best_axis_1e-16_ohm_m2": 6.0, "resistivity_times_mean_free_path_along_worst_axis_1e-16_ohm_m2": 13.0}, "ground_state": {"method": "r²SCAN", "program": "dft", "energy_above_hull_meV_per_atom": 28, "magnetic_order": "none"}, "notes_on_the_results": {"notes": ["The plasma frequency is 7.14 eV along a, 4.33 along b and 4.13 along c, with a root mean square of 5.38. On their own k-mesh, these sums have 0.69 states per eV and atom at the Fermi level.", "The resistivity times λ is 6.00 × 10⁻¹⁶ Ω m² along a, 12.3 along b and 13.0 along c, with a harmonic mean of 9.24.", "The remaining notes are on the crystal's structure and ground state.", "The crystal lies 28 meV per atom above another structure of this formula, one from the Materials Project in space group Immm."]}, "run_times": {"this_property": ["r²SCAN single point with band energies, 2 runs (6 atoms, 480 k-points): 11 s (bands at 159 k-points) and 28 s (bands at 320 k-points) on 4 vCPUs.", "r²SCAN single point with band energies (6 atoms, 480 k-points, bands at 390 k-points): 4 s on 16 vCPUs (AMD EPYC).", "BoltzTraP2, band interpolation and Boltzmann transport, 2 runs (6 atoms): 8 s (6 bands, 159 irreducible k-points) and 8 s (7 bands, 390 irreducible k-points) on 4 vCPUs (Intel Xeon).", "Together these used 4.7 vCPU-minutes."]}}